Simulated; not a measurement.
{"material": "amorphous SiO₂/largely crystalline HfO₂ with an oxide layer of 50% Bi and 50% La", "family": "dipole layers between amorphous silica and largely crystalline hafnia", "design": {"dopant": "La", "codopant": "Bi", "share": 50}, "added_cations_1e14_per_cm2": {"Bi": 3.63, "La": 3.63}, "method": "Learned potentials made this structure. NEP89 quenched the two films, and PET-MAD relaxed them, and then, with every mass set to 25 u, melted the middle of the stack at 5000 K, held it at 3200 K for 4.5 ps, cooled it to 1400 K in 9 ps and then to 100 K, and relaxed it. r²SCAN at 500 eV (PAW, Γ point, dipole correction) then relaxed it for up to 12 steps, towards 0.12 eV/Å. Atoms tagged 0 stayed where the potentials put them, and those tagged 2 moved as one body. The undoped stacks' and crystalline oxides' values were calculated beforehand in the DFT code, with the same PAW files. A threshold shift is the vacuum step of a blank, which is the same stack with a layer of HfO₂, less this stack's.", "check_against_measurements": "This method missed its check: for six elements, differences between mean shifts were 0.32 V off, where 0.25 was allowed and predicting no change gives 0.44. That supports a large change's direction, and not its size. The other quantities are unchecked. No measured shift was compared for Bi.", "limits": "There is no silicon channel, gate metal or fixed charge, and the layer was put at the interface by hand. The potentials have no explicit long-range electrostatics. PET-MAD's energies favour large dipoles more than r²SCAN's do, so it probably exaggerates differences between layers. The slab's free faces can set its gap. The melt's height is fixed by an assumed volume for each oxide, which the added thickness mostly repeats.", "note": "This is one small glass. Its step scatters from glass to glass by 0.6 to 1.2 V, depending on the layer, so only the mean of many is a prediction. A state's shares are as the DFT code divides it among the atoms, and another division would give other shares.", "zero_of_the_shifts": "The blank only adds HfO₂ to HfO₂, which should shift nothing, yet its vacuum step lies 0.26 ± 0.05 V from that of the stack with no layer, for an unknown cause. So the zero of these shifts is unsure by about that much, and those from the blank were mostly more negative than the measured ones.", "threshold_shift_of_all_cells_V": {"mean": -0.727, "standard_error": 0.077, "cells": 128, "mean_from_the_stack_with_no_layer": -0.463}, "r2SCAN": {"vacuum_step_hafnia_less_silica_eV": -1.531, "slab_gap_eV": 3.933, "highest_filled_state_shares": {"O": 0.81, "Si": 0.03, "Hf": 0.01, "Bi": 0.14, "La": 0.0}, "lowest_empty_state_shares": {"O": 0.43, "Si": 0.0, "Hf": 0.22, "Bi": 0.33, "La": 0.02}, "threshold_shift_V": 0.166, "largest_force_left_eV_per_angstrom": 0.153, "dopants": {"Bi": {"effective_coordination_number": 3.87, "oxygen_bond_angstrom": 2.207, "share_of_its_oxygens_on_Si": 0.35, "share_of_its_oxygens_on_Hf": 0.65}, "La": {"effective_coordination_number": 4.42, "oxygen_bond_angstrom": 2.373, "share_of_its_oxygens_on_Si": 0.5, "share_of_its_oxygens_on_Hf": 0.5}}, "Si_O_Si_bridges": 42, "oxygens_on_one_Si": 12, "O_O_bonds": 0}, "structure_from_the_learned_potentials": {"cell_angstrom": [10.5, 10.5, 30.0], "elements": "O O O O O Si Si O Si Si Si Si O O O O O O Si O O O Si O Si Si O Si Si O O O O O O Si O O O O Si O O O O Si Si Si O O O Si Si Si O O O O O O O Si O O O Si O O Si Si O O Hf O O O Hf Hf O O O O Hf O O Hf O O Hf O Hf O O O Hf O O O O O Hf Hf O O O O O O O Hf O O O O O O O Hf Hf Hf Hf O O O O O Hf O O Hf Hf O O Hf Hf O O Hf Hf O Hf Hf O O O Bi O O O Bi La Bi O O Bi O La La O O O O La O", "tags": "00011101110100101100001110110011101000110001010010101100001001111000111112211211212111211122221112222112222221121112112221112222221211211211122111111111111111111111", "positions_angstrom": [[0.65, 7.372, 8.81], [7.923, 1.244, 9.039], [8.606, 9.774, 6.026], [2.815, 10.473, 11.326], [2.94, 2.296, 13.079], [7.604, 7.149, 10.16], [7.054, 9.508, 6.469], [6.37, 8.075, 10.668], [8.144, 2.815, 9.393], [8.536, 6.746, 12.804], [3.577, 5.791, 7.401], [3.704, 6.166, 12.791], [9.646, 9.429, 8.334], [1.666, 3.479, 5.474], [8.932, 8.083, 10.274], [0.365, 2.667, 7.572], [2.914, 6.978, 13.905], [1.314, 4.084, 10.533], [6.63, 6.561, 7.204], [2.725, 1.775, 7.096], [2.504, 6.864, 6.802], [7.392, 6.573, 8.649], [9.505, 4.158, 13.943], [8.642, 3.099, 14.751], [4.95, 2.256, 16.35], [6.426, 0.661, 8.776], [5.736, 0.727, 10.231], [0.2, 3.095, 11.151], [10.016, 9.482, 6.766], [9.395, 3.806, 5.701], [9.546, 3.115, 10.066], [8.002, 6.103, 11.354], [6.397, 2.217, 17.207], [0.58, 0.2, 6.583], [7.71, 0.944, 12.062], [1.262, 1.297, 7.585], [8.175, 3.65, 8.014], [7.003, 2.709, 5.775], [6.968, 3.061, 10.493], [2.873, 6.082, 11.378], [0.353, 3.848, 6.425], [1.536, 0.612, 9.014], [5.041, 6.431, 7.493], [0.626, 1.513, 11.347], [3.737, 4.37, 6.655], [5.973, 8.204, 12.266], [5.783, 1.675, 6.084], [3.136, 2.977, 6.09], [10.162, 3.644, 12.561], [4.432, 2.27, 5.357], [5.127, 6.88, 12.572], [7.929, 3.869, 6.428], [2.733, 4.846, 10.339], [1.46, 0.313, 10.594], [6.676, 9.743, 8.042], [6.801, 7.912, 6.299], [5.627, 1.62, 7.719], [6.175, 0.134, 5.642], [7.421, 7.986, 13.078], [0.434, 5.36, 7.042], [0.163, 8.031, 6.349], [10.259, 8.544, 9.519], [0.471, 9.473, 10.666], [4.843, 0.99, 15.359], [3.38, 7.245, 17.107], [0.928, 6.899, 7.255], [2.892, 5.455, 8.832], [7.207, 5.324, 6.317], [6.506, 1.704, 11.348], [4.045, 3.231, 12.358], [3.806, 3.693, 10.794], [8.494, 1.106, 18.982], [10.286, 2.45, 19.078], [1.507, 0.047, 22.63], [10.251, 8.152, 24.64], [6.818, 6.426, 20.852], [4.417, 5.372, 17.152], [3.254, 1.463, 23.113], [8.65, 6.192, 18.798], [3.188, 1.201, 20.956], [6.756, 0.094, 24.585], [4.834, 6.49, 19.074], [10.252, 6.712, 23.117], [4.711, 4.012, 18.7], [6.686, 3.903, 20.548], [8.509, 5.001, 20.448], [5.003, 7.826, 22.826], [3.199, 6.443, 20.988], [1.623, 10.391, 20.541], [5.0, 1.366, 19.214], [5.004, 9.3, 24.215], [8.514, 5.298, 22.631], [3.253, 0.094, 24.586], [8.5, 7.824, 22.829], [3.214, 2.494, 19.211], [3.308, 9.141, 20.806], [8.473, 3.614, 18.733], [6.75, 8.152, 24.643], [5.003, 2.578, 22.823], [6.755, 5.343, 24.586], [5.004, 4.049, 24.214], [1.484, 4.998, 20.534], [6.631, 9.234, 20.427], [10.256, 5.343, 24.59], [3.254, 5.345, 24.588], [3.254, 8.154, 24.641], [8.514, 0.046, 22.631], [1.506, 5.297, 22.631], [10.256, 0.092, 24.588], [10.327, 7.413, 18.926], [10.264, 6.406, 20.926], [8.504, 2.575, 22.828], [4.488, 9.231, 18.589], [1.506, 3.633, 18.987], [10.188, 3.826, 20.674], [1.503, 7.825, 22.83], [0.237, 4.69, 14.902], [3.121, 7.715, 19.293], [3.252, 6.714, 23.115], [6.751, 6.714, 23.117], [1.504, 9.299, 24.216], [3.279, 3.892, 20.789], [1.535, 1.1, 18.953], [5.328, 9.574, 12.748], [5.008, 0.051, 22.63], [10.255, 2.902, 24.638], [8.504, 9.298, 24.215], [6.752, 2.904, 24.639], [1.506, 2.575, 22.826], [1.506, 4.048, 24.215], [8.389, 10.362, 20.556], [3.256, 2.903, 24.64], [6.242, 6.084, 16.85], [4.948, 5.065, 20.531], [6.753, 1.465, 23.115], [1.327, 8.874, 19.233], [1.585, 6.301, 18.971], [8.507, 4.049, 24.215], [4.948, 10.322, 20.474], [6.79, 1.199, 20.995], [6.826, 2.34, 19.21], [10.255, 1.462, 23.114], [5.005, 5.299, 22.629], [2.515, 4.886, 16.375], [3.486, 2.242, 17.16], [1.646, 3.11, 15.717], [4.062, 4.619, 13.207], [5.131, 3.826, 15.863], [9.095, 8.859, 19.527], [4.352, 9.139, 16.404], [7.596, 4.233, 16.38], [3.561, 0.202, 13.335], [0.076, 2.354, 17.079], [10.391, 7.877, 17.006], [6.838, 7.555, 18.926], [5.36, 2.255, 12.384], [1.342, 6.827, 15.46], [9.258, 9.917, 12.789], [10.274, 0.922, 20.902], [9.909, 7.523, 13.019], [8.474, 5.456, 13.813], [2.396, 9.599, 16.02], [0.336, 10.276, 16.734], [10.192, 10.298, 14.69]]}, "structure_after_r2SCAN": {"cell_angstrom": [10.5, 10.5, 30.0], "elements": "O O O O O Si Si O Si Si Si Si O O O O O O Si O O O Si O Si Si O Si Si O O O O O O Si O O O O Si O O O O Si Si Si O O O Si Si Si O O O O O O O Si O O O Si O O Si Si O O Hf O O O Hf Hf O O O O Hf O O Hf O O Hf O Hf O O O Hf O O O O O Hf Hf O O O O O O O Hf O O O O O O O Hf Hf Hf Hf O O O O O Hf O O Hf Hf O O Hf Hf O O Hf Hf O Hf Hf O O O Bi O O O Bi La Bi O O Bi O La La O O O O La O", "tags": "00011101110100101100001110110011101000110001010010101100001001111000111112211211212111211122221112222112222221121112112221112222221211211211122111111111111111111111", "positions_angstrom": [[0.65, 7.372, 8.81], [7.923, 1.244, 9.039], [8.606, 9.774, 6.026], [2.89, 10.383, 11.15], [3.003, 2.017, 13.034], [7.61, 7.115, 10.154], [7.054, 9.508, 6.469], [6.346, 7.987, 10.675], [8.172, 2.804, 9.379], [8.437, 6.528, 12.801], [3.577, 5.791, 7.401], [3.719, 6.009, 12.837], [9.646, 9.429, 8.334], [1.666, 3.479, 5.474], [8.933, 8.068, 10.299], [0.365, 2.667, 7.572], [2.958, 6.791, 14.014], [1.288, 4.103, 10.593], [6.63, 6.561, 7.204], [2.725, 1.775, 7.096], [2.504, 6.864, 6.802], [7.392, 6.573, 8.649], [9.069, 3.827, 13.792], [8.093, 2.71, 14.332], [4.492, 1.583, 16.112], [6.426, 0.661, 8.776], [5.735, 0.754, 10.226], [0.2, 3.039, 11.134], [10.016, 9.482, 6.766], [9.395, 3.806, 5.701], [9.617, 3.013, 9.986], [8.017, 6.012, 11.28], [5.915, 1.551, 16.994], [0.58, 0.2, 6.583], [7.73, 0.886, 11.982], [1.262, 1.297, 7.585], [8.175, 3.65, 8.014], [7.003, 2.709, 5.775], [7.039, 3.074, 10.507], [2.9, 6.018, 11.414], [0.353, 3.848, 6.425], [1.536, 0.612, 9.014], [5.041, 6.431, 7.493], [0.696, 1.484, 11.364], [3.737, 4.37, 6.655], [5.926, 8.059, 12.265], [5.783, 1.675, 6.084], [3.136, 2.977, 6.09], [10.028, 3.537, 12.518], [4.432, 2.27, 5.357], [5.16, 6.691, 12.609], [7.929, 3.869, 6.428], [2.739, 4.799, 10.345], [1.49, 0.282, 10.571], [6.676, 9.743, 8.042], [6.801, 7.912, 6.299], [5.627, 1.62, 7.719], [6.175, 0.134, 5.642], [7.407, 7.845, 13.044], [0.434, 5.36, 7.042], [0.163, 8.031, 6.349], [10.252, 8.536, 9.512], [0.458, 9.46, 10.666], [4.566, 0.363, 15.081], [2.869, 6.511, 16.897], [0.928, 6.899, 7.255], [2.892, 5.455, 8.832], [7.207, 5.324, 6.317], [6.531, 1.715, 11.336], [4.034, 3.065, 12.356], [3.759, 3.595, 10.798], [8.004, 0.279, 18.707], [9.764, 1.677, 18.845], [0.978, -0.816, 22.355], [9.722, 7.289, 24.366], [6.325, 5.605, 20.582], [3.885, 4.624, 16.869], [2.725, 0.601, 22.839], [8.142, 5.378, 18.468], [2.661, 0.38, 20.669], [6.227, -0.769, 24.31], [4.338, 5.741, 18.848], [9.723, 5.849, 22.842], [4.088, 3.29, 18.411], [6.143, 3.099, 20.246], [7.997, 4.215, 20.165], [4.474, 6.964, 22.552], [2.665, 5.616, 20.72], [1.104, 9.586, 20.272], [4.494, 0.604, 18.951], [4.475, 8.437, 23.94], [7.986, 4.436, 22.356], [2.725, -0.768, 24.312], [7.972, 6.962, 22.554], [2.7, 1.699, 18.921], [2.78, 8.333, 20.565], [7.985, 2.815, 18.514], [6.221, 7.29, 24.368], [4.474, 1.715, 22.548], [6.226, 4.48, 24.311], [4.475, 3.187, 23.939], [0.971, 4.193, 20.257], [6.114, 8.424, 20.168], [9.728, 4.48, 24.316], [2.725, 4.482, 24.313], [2.726, 7.292, 24.366], [7.986, -0.816, 22.356], [0.977, 4.434, 22.356], [9.727, -0.77, 24.313], [9.822, 6.609, 18.59], [9.728, 5.585, 20.637], [7.975, 1.713, 22.553], [3.981, 8.445, 18.348], [0.992, 2.838, 18.725], [9.677, 3.019, 20.431], [0.974, 6.962, 22.555], [-0.366, 4.166, 14.995], [2.602, 6.933, 19.053], [2.723, 5.852, 22.841], [6.222, 5.851, 22.842], [0.975, 8.437, 23.941], [2.764, 3.061, 20.529], [1.013, 0.293, 18.66], [5.209, 9.391, 12.728], [4.48, -0.812, 22.355], [9.727, 2.04, 24.363], [7.975, 8.436, 23.941], [6.223, 2.041, 24.365], [0.978, 1.712, 22.552], [0.977, 3.186, 23.94], [7.879, 9.53, 20.283], [2.727, 2.04, 24.365], [5.709, 5.398, 16.588], [4.417, 4.259, 20.251], [6.224, 0.603, 22.84], [0.797, 8.073, 18.981], [1.071, 5.506, 18.697], [7.978, 3.186, 23.94], [4.425, 9.512, 20.172], [6.282, 0.368, 20.724], [6.354, 1.521, 18.962], [9.726, 0.599, 22.839], [4.476, 4.437, 22.354], [2.048, 4.226, 16.018], [2.997, 1.492, 16.848], [1.04, 2.482, 15.452], [3.976, 4.45, 13.223], [4.67, 3.14, 15.628], [8.602, 8.026, 19.279], [3.857, 8.245, 16.104], [7.125, 3.583, 16.168], [3.346, -0.143, 13.259], [-0.452, 1.672, 16.848], [9.937, 7.184, 16.705], [6.319, 6.777, 18.639], [5.455, 2.295, 12.391], [0.924, 6.294, 15.106], [9.164, 9.801, 12.643], [9.758, 0.106, 20.644], [9.875, 7.121, 13.164], [8.148, 5.195, 13.698], [1.93, 8.836, 15.846], [-0.038, 9.617, 16.571], [10.134, 10.194, 14.495]]}, "run_times": ["melt and quench of 2 cells with the learned potential PET-MAD, 64 runs (164 atoms): 2,328 to 7,603 s each on 4 vCPUs (AMD EPYC, Intel Xeon).", "r²SCAN relaxation, 128 runs (164 atoms): 131 to 1,027 s each on 16 vCPUs (AMD EPYC, Intel Xeon).", "HSE06 single point, 4 runs (164 atoms): 417 to 1,067 s each on 16 vCPUs (AMD EPYC, Intel Xeon)."]}